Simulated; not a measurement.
{"formula": "CaPd2SnSb", "space_group": "P4/nmm", "property": "optical response and colour of a metal", "method": {"name": "r²SCAN", "program": "dft", "known_error": "In our tests on 21 metals, its reflectance near 633 nm missed the measured one by 4 percentage points in the median, but by 19 to 28 in copper, TiN and AuAl₂, and in an earlier test by 38 in VN."}, "notes": ["The spectrum is that of independent particles, without local fields or spin–orbit coupling. The free electrons' damping isn't calculated, but taken as 0.1 eV. The transitions between bands are smeared by 0.1 eV, and their lifetimes, which would smooth peaks and dips, are left out.", "A reflectance is a flat surface's at normal incidence, and the colour is that of its mirror reflection in daylight. They and ε are means over polarisations. The film is free-standing and has that mean ε, and the sunlight is AM1.5G. The sphere is far smaller than the wavelength, and a value for a range is a mean over photon energy. The dip is the lowest clear local minimum from 390 to 750 nm, and its place is only rough.", "The lowest plasmon is taken as the first energy at which ε₁ rises through zero with an ε₂ under 2, or under 5 if that zero is sharp. The strongest peak of energy loss can lie far higher. Over 8 eV ε₁ often grazes zero, so the plasmon can be many eV wide, and another zero could have counted. Its energy hasn't been tested against measurement."], "structure": {"origin_choice": 2, "cell": {"a": 4.469, "c": 11.103}, "sites": [["Ca", "2c", 0.25, 0.25, 0.2387], ["Pd", "2a", 0.75, 0.25, 0], ["Pd", "2c", 0.25, 0.25, 0.6348], ["Sn", "2b", 0.75, 0.25, 0.5], ["Sb", "2c", 0.25, 0.25, 0.8682]], "relaxed_in": "r²SCAN", "starting_structure": "a calculated one from the Open Quantum Materials Database"}, "values": {"unscreened_plasma_energy_of_free_electrons_eV": 5.24, "least_unscreened_plasma_energy_over_polarisations_eV": 5.12, "polarisation_of_plasmon_and_onset": "none, as they are those of the mean ε", "lowest_plasmon_eV": 13.23, "interband_onset_eV": null, "reflectance_percent": {"450 nm": 24, "550 nm": 59, "633 nm": 68, "650 nm": 68}, "permittivity_at_633_nm": {"ε1": -9.5, "ε2": 9.1}, "dip_in_reflectance": {"wavelength_nm": 440, "reflectance_percent": 23}, "interband_ε2": {"0.5 eV": 40, "0.75 eV": 37, "1 eV": 22, "1.25 eV": 19, "1.5 eV": 16, "2 eV": 8.0, "3 eV": 5.6, "5 eV": 6.3}, "plasmonic_quality_−ε1/ε2_at_633_nm": 1.1, "colour_CIELAB": {"L*": 81, "a*": -3, "b*": 34, "C*": 35}, "sunlight_absorbed_by_an_opaque_piece_percent": 37, "daylight_through_a_10_nm_film_percent": 51, "width_of_hyperbolic_range_eV": 0.0, "absorption_of_a_small_sphere_in_water_um2_per_um3": {"400 to 700 nm": 32, "700 to 1350 nm": 5.7}, "mean_interband_ε2_from_800_to_2500_nm": 26}, "ground_state": {"method": "r²SCAN", "program": "dft", "energy_above_hull_meV_per_atom": 53, "magnetic_order": "none"}, "notes_on_the_results": {"notes": ["The free electrons' plasma energy is 5.24 eV (5.3 across c and 5.1 along c). The mean ε₁ first rises through zero at 2.68 eV, but with an ε₂ of 4.2 that is too damped to count as a plasmon. With such a loss a zero counts only if its width is under a fifth of its energy, and this one's width is 0.76 eV. The lowest zero that is sharp, or has little loss, is the plasmon at 13.23 eV. By axis, the lowest plasmons are: none under 8 eV (a zero at 2.67 eV is too damped) across c and 2.70 eV along c.", "Up to 8 eV, the mean ε₂ of the transitions between bands has a local peak of 9.1 at 3.5 eV. It is already over 1 at 0.3 eV, the lowest energy that is looked at, so no onset is given. A clear window, in which it stays under 1 just above the plasmon, is looked for only where the plasmon lies under 5 eV.", "At 633 nm, depending on the polarisation, it reflects 67% across c and 71% along c, a contrast of 4 points.", "Between 0.5 and 5 eV, a small sphere of it in water absorbs with its most prominent peak at 2.51 eV, where its cross-section for each volume is 64 μm² per μm³ and ε is −3.1 + 2.6i for the polarisation that absorbs most. The sphere's plasmon needs ε₁ near −3.5 and a small ε₂.", "From 4.40 eV to 5.62 eV, ε₁ is negative for one polarisation and positive for another, and that is the widest of several such stretches. But to count as hyperbolic it has to be larger in size than ε₂ in both, and no such range is 0.05 eV wide. Within that stretch it comes nearest at 4.64 eV, where ε is 0.50 + 6.5i across c and −1.0 + 6.9i along c."]}, "run_times": {"this_property": ["r²SCAN single point with independent-particle optics (10 atoms, 256 k-points, 128-point k-mesh for the optics, 171 bands, k·p interpolation between the k-points): 1.9 min on 4 vCPUs (AMD EPYC)."]}}